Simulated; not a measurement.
{"formula": "TlAlO2", "space_group": "Fd-3m", "property": "dielectric response", "method": {"name": "r²SCAN perturbation theory, at 0 K", "program": "dft", "known_error": "In our tests against measurements, in r²SCAN, electronic permittivities of main-group and closed-shell compounds were typically 4% too high (65 crystals)."}, "notes": ["The indices and the reflectance, at normal incidence, hold well below the gap and above the vibrations, and the polarisability is by Clausius and Mossotti's relation.", "Tensors have x along a and y in the plane of a and b, and a Born tensor is that of the atom at its site's listed position, with a row for each direction of the field.", "The listed frequencies are harmonic, at Γ and transverse, with each degenerate set given once, and a negative one is imaginary. Stability away from Γ wasn't calculated.", "The values leave out spin–orbit coupling.", "The remaining notes are on the crystal's structure and ground state.", "A real form can lie above another if it is made at high pressure or temperature. DFT can also misrank two forms, as r²SCAN puts rutile above anatase, and hcp Co above bcc.", "The gap in r²SCAN is typically 20 to 30% too narrow, by our tests.", "With spin–orbit coupling a gap in r²SCAN is usually too narrow, so it needn't be nearer the real one than the gap without."], "caution": "The crystal's structure or ground state is in some doubt; see the notes after the results.", "structure": {"origin_choice": 2, "cell": {"a": 7.997}, "sites": [["Tl", "8a", 0.125, 0.125, 0.125], ["Al", "8b", 0.375, 0.375, 0.375], ["O", "16d", 0.5, 0.5, 0.5]], "relaxed_in": "r²SCAN", "starting_structure": "a measured one from the Crystallography Open Database"}, "values": {"static_permittivity": null, "electronic_permittivity": 4.87, "ionic_permittivity": null, "refractive_index": 2.21, "principal_refractive_indices": [2.206, 2.206, 2.206], "birefringence": 0.0, "reflectance_below_the_gap": 0.141, "electronic_polarisability_Å3_per_formula_unit": 8.59, "static_permittivity_tensor": null, "electronic_permittivity_tensor": [[4.87, 0, 0], [0, 4.87, 0], [0, 0, 4.87]], "born_charges_e": [{"site": "Tl", "mean": 2.06}, {"site": "Al", "mean": 2.55}, {"site": "O", "mean": -2.3, "tensor": [[-2.3, -0.2, -0.2], [-0.2, -2.3, -0.2], [-0.2, -0.2, -2.3]]}], "infrared_active_frequencies_cm-1": [-65, 355, 942], "permittivity_that_each_adds": null, "other_optical_frequencies_cm-1": [-169, 43, 281, 580, 964], "highest_polar_longitudinal_frequency_cm-1": 984}, "ground_state": {"method": "r²SCAN", "program": "dft", "energy_above_hull_meV_per_atom": 58, "magnetic_order": "none"}, "notes_on_the_results": {"notes": ["The static permittivity is too unsure to count as a result. A vibration at Γ is imaginary, at 169i cm⁻¹, so in r²SCAN the crystal would distort, unless zero-point motion or heat holds it. The ions' response holds only at a minimum. Moving the atoms along the vibration at 169i cm⁻¹ would lower the space group to I-42d, R32 or Ima2, or further, depending on how its components are combined. From the electrons and the real vibrations alone, the static permittivity would be 7.23. That leaves out a polar vibration that came out imaginary or at zero, so a real crystal's value may be far higher for a field along that vibration's dipole.", "The lowest optical vibration's kinetic energy is 100% O, and the highest one's 100% O.", "The structure's symmetry forbids piezoelectricity.", "The remaining notes are on the crystal's structure and ground state.", "Its volume ends 7% larger than in the measured structure from which it began, which is beyond the usual error.", "The crystal's relaxation began in space group R-3m with 8 atoms in the primitive cell, and ended within 0.03 Å of the higher symmetry of space group Fd-3m.", "The crystal lies 58 meV per atom above another structure of this formula, one from Alexandria in space group R32."]}, "run_times": {"this_property": ["r²SCAN DFPT Γ-point phonons, permittivity and Born charges with their ground state (8 atoms, 5×5×5 k-mesh, further k-points of its own for the field's response): 14 s on 16 vCPUs (AMD EPYC)."]}}